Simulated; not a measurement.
{"formula": "Ba2Co3N2", "space_group": "Cmce", "property": "electric field gradients and quadrupole couplings", "method": {"name": "r²SCAN", "program": "dft", "known_error": "In our tests on 74 crystals, none a known magnet or with a U, 83 quadrupole couplings lay typically 10% from the measured ones, but small ones can be far off, and in four salts with nearly degenerate d orbitals Fe's Mössbauer splittings were mostly 1.6 to 3 times too large."}, "notes": ["The gradients are for atoms at rest. Vzz is the tensor's principal value of largest size. A coupling is the size of eQVzz/h, for the isotope's tabulated quadrupole moment Q (Stone, IAEA, INDC(NDS)-0833, 2021). A site's number counts its element's sites in the structure's order.", "The remaining notes are on the crystal's structure and ground state.", "r²SCAN can choose the wrong magnetic order, or give one to a crystal that really has none.", "r²SCAN puts the magnetic metals Cr, Fe and Co too low in energy beside many of their compounds, so this crystal's energy above the hull may be too high."], "caution": "The crystal's structure or ground state is in some doubt; see the notes after the results.", "structure": {"cell": {"a": 7.148, "b": 10.497, "c": 7.323}, "sites": [["Ba", "8f", 0, 0.1703, 0.4115], ["Co", "4a", 0, 0, 0], ["Co", "8e", 0.25, 0.4337, 0.25], ["N", "8f", 0, 0.0693, 0.764]], "relaxed_in": "r²SCAN", "starting_structure": "a guess, made by putting other elements into another crystal's structure, and relaxing or resizing it with learned potentials"}, "values": {"sites": {"Ba": {"Vzz_1e21_V_per_m2": -17.2, "asymmetry": 0.46, "isotope": "137Ba", "quadrupole_coupling_size_MHz": 98.3, "highest_NQR_line_MHz": 50.8}, "Co1": {"Vzz_1e21_V_per_m2": 11.6, "asymmetry": 0.11, "isotope": "59Co", "quadrupole_coupling_size_MHz": 118, "highest_NQR_line_MHz": 25.3}, "Co2": {"Vzz_1e21_V_per_m2": -9.93, "asymmetry": 0.38, "Vzz_axis": "at 36° to its shortest bond (to N)", "isotope": "59Co", "quadrupole_coupling_size_MHz": 101, "highest_NQR_line_MHz": 21.3}, "N": {"Vzz_1e21_V_per_m2": -2.34, "asymmetry": 0.6, "isotope": "14N", "quadrupole_coupling_size_MHz": 1.16, "highest_NQR_line_MHz": 1.04}}}, "ground_state": {"method": "r²SCAN", "program": "dft", "energy_above_hull_meV_per_atom": 89, "magnetic_order": "antiferromagnetic"}, "notes_on_the_results": {"notes": ["By Löwdin's projections, Co1's d orbitals hold 7.65 electrons, and dxy + dx²−y² − (dxz + dyz)/2 − dz² is −0.04, with z along the axis of Vzz; Co2's d orbitals hold 7.70 electrons, and dxy + dx²−y² − (dxz + dyz)/2 − dz² is +0.10, with z along the axis of Vzz. These counts move charge from anions to cations, so they compare only between sites with like neighbours, and to about 0.03 electron. A positive imbalance makes Vzz more positive, but uneven p orbitals, which aren't counted, often outweigh it.", "The gradients are those of the magnetic state, whose order, uneven filling of the orbitals or slight distortion can give a site a gradient or an asymmetry that the structure's symmetry forbids. Where it makes a site's atoms differ, the largest is given. Vzz runs from −5.0 to +11.6 at Co1, from −9.93 to −9.08 at Co2, from −17.2 to −12.3 at Ba and from −2.34 to −1.69 at N. An NQR line leaves out the hyperfine field of that order, which would split it.", "The remaining notes are on the crystal's structure and ground state.", "In its magnetic order, a distortion strains the crystal by up to 0.9% and shifts atoms by up to 0.09 Å, which is averaged out in the structure that is given.", "Calculated moments can open a gap as narrow as this crystal's in one that is really a metal, as r²SCAN's do in TaSe₂, though a real gap may also be wider."]}, "run_times": {"this_property": ["r²SCAN single point with electric field gradients (28 atoms, 84 k-points, spin-polarised): 1.7 min on 16 vCPUs (AMD EPYC).", "r²SCAN single point (28 atoms, 84 k-points, spin-polarised): 2.1 min on 16 vCPUs (AMD EPYC).", "Together these used 60 vCPU-minutes."]}}